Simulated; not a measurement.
{"conductor": "Ir (fcc)", "space_group": "Fm-3m (225)", "shape": "a free-standing (100) film", "atoms_in_the_bare_cut's_repeat": "Ir", "nominal_thickness_nm_at_r²SCAN's_lattice": 0.19, "series": ["The (100) films of Ir (fcc)"], "about": "The ballistic conductance counts the channels that are open along the current, with the atoms at rest. It's the most that this perfect periodic structure could pass, with ideal contacts, and isn't a resistivity: a real line conducts far less once it's longer than a mean free path, and roughness can scatter its surface's states most.", "method": "Plane-wave PAW DFT in VASP, in r²SCAN, PBEsol and RPBE, at 450 eV, with the datasets Ir, about 15 Å of vacuum and no dipole correction. The structure is r²SCAN's, and in PBEsol and RPBE it's scaled evenly to that method's own bulk volume, without being relaxed again. The self-consistent run, which gives the work function, has a Gaussian smearing of 0.06 eV, and k-points that span 60 Å or more. In its fixed potential we took the bands and their slopes at 1623 k-points in r²SCAN, on a mesh that is 4 times as fine near the Fermi level. Our own script then continued each level linearly across its cell of that mesh, found the chemical potential at 300 K, and averaged the number of open channels over the electrons' energies. The bulk's values are calculated likewise, along the same direction. The nominal thickness is that of a layer that holds the conductor's atoms at the bulk's mean volume for an atom. The excess energy is at 0 K, over as much of the bulk crystal as its atoms make. 1 fΩ m² is 10⁻¹⁵ Ω m², and one quantum is 77.5 µS.", "structure_found_by": "It's a flat cut through the crystal. It keeps r²SCAN's bulk lattice along its plane, in the shortest repeat. PBEsol relaxed all its atoms, both as cut and from a shaken start with no symmetry. The shaken one ended no lower, to within 3 meV, so r²SCAN then relaxed the other. Longer repeats and other packings weren't searched, so it needn't be the lowest form, and a real film might reconstruct or break up. r²SCAN's relaxation has 0.1 eV of smearing, and k-points that span 40 Å or more. With those it also tried a start with parallel moments. The cell is 0.150 eV lower with moments, so it was relaxed again with them, and the other methods start from those. Each method's final run also started from larger moments, whose state is taken, with no further relaxation, if it's over 3 meV lower. Another magnetic order may be lower still.", "tests": "Our sums gave free electrons' exact conductance within 1% in one, two and three dimensions, but they can miscount at a node or a small gap, usually upwards, unless the mesh there is very fine. Several metals' bulk conductances are within about 1% of those that a second code, our DFT code, gave by another method, and CoSi's and CuAl2's within 3%. A finer mesh moved most tested bulks' by at most about 1%. In seven films, of Cu, Ru, Mo, NiAl, MoP, CoSi and NbAs, a cutoff of 600 eV, 5 Å more vacuum, denser k-points or a finer mesh for the bands moved r²SCAN's conductance by at most 1.1%, its excess energy by 0.4% and its work function by 0.03 eV (0.7%). ", "lab_check": "The conductance hasn't been checked against measurements. The work functions missed our check, on 24 clean faces of ten elements, in films of 1.5 nm or more, against Derry, Kern and Worth's recommended values (as arXiv:1902.07811 quotes them). On average r²SCAN's were 0.28 eV (5.9%) off, PBEsol's 0.20 eV (4.2%) and RPBE's 0.41 eV (8.7%), mostly too low, where our mark was 5%. Their changes between faces were 38 to 43% off, against a mark of 35%, though about 89% had the right sign.", "doubts": ["Some of these results are doubtful; see the notes after them."], "results": {"r²SCAN": {"ballistic_conductance_along": {"[011]": {"in_quanta_of_2e2_over_h_per_nm_of_width": 6.57, "per_area_of_the_cross_section_per_fOhm_m2": 2.64, "the_bulk's_per_fOhm_m2": 2.01, "over_the_bulk's": 1.32, "quanta_with_the_chemical_potential_shifted_by_eV": {"-0.2": 6.71, "-0.1": 6.66, "+0.1": 6.47, "+0.2": 6.36}, "percent_in_the_up_spin": 35, "conductivity_over_the_bulk's_if_all_states_had_one_lifetime": 1.6}, "[001]": {"in_quanta_of_2e2_over_h_per_nm_of_width": 7.52, "per_area_of_the_cross_section_per_fOhm_m2": 3.02, "the_bulk's_per_fOhm_m2": 2.02, "over_the_bulk's": 1.49, "quanta_with_the_chemical_potential_shifted_by_eV": {"-0.2": 7.66, "-0.1": 7.65, "+0.1": 7.27, "+0.2": 6.98}, "percent_in_the_up_spin": 33, "conductivity_over_the_bulk's_if_all_states_had_one_lifetime": 1.6}}, "density_of_states_at_the_chemical_potential_per_eV_and_atom_of_the_conductor": 1.51, "the_bulk's_density_of_states": 0.876, "work_function_eV": 5.71, "excess_energy_eV_per_atom": 2.986, "excess_energy_per_nominal_surface_J_m2": 3.22, "moments_in_the_atoms'_spheres_muB": {"least": 1.71, "most": 1.71, "sum": 1.71}}, "PBEsol": {"lengths_scaled_by": 0.9951, "ballistic_conductance_along": {"[011]": {"in_quanta_of_2e2_over_h_per_nm_of_width": 11.1, "per_area_of_the_cross_section_per_fOhm_m2": 4.48, "the_bulk's_per_fOhm_m2": 2.04, "over_the_bulk's": 2.19, "quanta_with_the_chemical_potential_shifted_by_eV": {"-0.2": 10.9, "-0.1": 11.4, "+0.1": 10.8, "+0.2": 10.5}, "percent_in_the_up_spin": 45, "conductivity_over_the_bulk's_if_all_states_had_one_lifetime": 1.84}, "[001]": {"in_quanta_of_2e2_over_h_per_nm_of_width": 12.0, "per_area_of_the_cross_section_per_fOhm_m2": 4.83, "the_bulk's_per_fOhm_m2": 2.06, "over_the_bulk's": 2.35, "quanta_with_the_chemical_potential_shifted_by_eV": {"-0.2": 11.7, "-0.1": 12.2, "+0.1": 11.7, "+0.2": 11.4}, "percent_in_the_up_spin": 46, "conductivity_over_the_bulk's_if_all_states_had_one_lifetime": 1.84}}, "density_of_states_at_the_chemical_potential_per_eV_and_atom_of_the_conductor": 2.83, "the_bulk's_density_of_states": 0.895, "work_function_eV": 6.28, "excess_energy_eV_per_atom": 3.273, "excess_energy_per_nominal_surface_J_m2": 3.57, "moments_in_the_atoms'_spheres_muB": {"least": 0.4, "most": 0.4, "sum": 0.4}}, "RPBE": {"lengths_scaled_by": 1.0091, "ballistic_conductance_along": {"[011]": {"in_quanta_of_2e2_over_h_per_nm_of_width": 6.87, "per_area_of_the_cross_section_per_fOhm_m2": 2.74, "the_bulk's_per_fOhm_m2": 1.99, "over_the_bulk's": 1.37, "quanta_with_the_chemical_potential_shifted_by_eV": {"-0.2": 8.29, "-0.1": 7.41, "+0.1": 7.38, "+0.2": 7.93}, "percent_in_the_up_spin": 40, "conductivity_over_the_bulk's_if_all_states_had_one_lifetime": 1.5}, "[001]": {"in_quanta_of_2e2_over_h_per_nm_of_width": 7.56, "per_area_of_the_cross_section_per_fOhm_m2": 3.01, "the_bulk's_per_fOhm_m2": 2.01, "over_the_bulk's": 1.5, "quanta_with_the_chemical_potential_shifted_by_eV": {"-0.2": 9.42, "-0.1": 8.33, "+0.1": 7.92, "+0.2": 8.47}, "percent_in_the_up_spin": 38, "conductivity_over_the_bulk's_if_all_states_had_one_lifetime": 1.5}}, "density_of_states_at_the_chemical_potential_per_eV_and_atom_of_the_conductor": 2.1, "the_bulk's_density_of_states": 0.967, "work_function_eV": 5.64, "excess_energy_eV_per_atom": 2.644, "excess_energy_per_nominal_surface_J_m2": 2.8, "moments_in_the_atoms'_spheres_muB": {"least": 1.49, "most": 1.49, "sum": 1.49}}, "PBEsol+SOC": {"no_result": "It's magnetic in PBEsol, and we added spin–orbit coupling only where there are no moments."}}, "agreement_on_the_conductance_per_area": {"[011]": {"range_across_methods_as_percent_of_their_mean": 56, "it_is": "above the bulk's in every method"}, "[001]": {"range_across_methods_as_percent_of_their_mean": 50, "it_is": "above the bulk's in every method"}}, "inside_the_film": {"about": "In r²SCAN. The shares of the conductance along [011] weigh each state by its projections on the atoms' spheres, which favour d orbitals.", "layers": 1, "percent_of_the_conductance_by_layer_from_the_top": [["Ir", 100.0]]}, "structure_in_r²SCAN": {"repeat_A": [[2.724, 0.0, 0.0], [0.0, 2.724, 0.0]], "currents'_directions": {"[011]": [1.0, 0.0, 0.0], "[001]": [0.707, 0.707, 0.0]}, "atoms_A": [["Ir", 0.0, 0.0, 7.5]], "their_moments_muB": [1.7]}, "notes_on_the_results": {"doubts": ["The density hadn't fully settled in the relaxation's last step, so the structure and the moments that are listed with it are less sure.", "It has moments in r²SCAN, unlike the bulk in these runs. r²SCAN tends to overestimate a metal's moments, so they may be too large or spurious.", "The methods differ by over half on the largest moment, which is part of their spread."]}, "run_times": ["r²SCAN relaxation of a bulk crystal, in VASP, 2 runs (1 atoms): 13 to 29 s each on 16 vCPUs (AMD EPYC).", "r²SCAN bands of a bulk crystal, in VASP (1 atoms): 200 s on 16 vCPUs (AMD EPYC).", "PBEsol relaxation of a bulk crystal, in VASP, 2 runs (1 atoms): 6 to 26 s each on 16 vCPUs (AMD EPYC).", "PBEsol bands of a bulk crystal, in VASP (1 atoms): 95 s on 16 vCPUs (AMD EPYC).", "RPBE relaxation of a bulk crystal, in VASP, 2 runs (1 atoms): 7 to 15 s each on 16 vCPUs (AMD EPYC).", "RPBE bands of a bulk crystal, in VASP (1 atoms): 379 s on 16 vCPUs (AMD EPYC).", "PBEsol bands with spin–orbit coupling of a bulk crystal, in VASP (1 atoms): 740 s on 16 vCPUs (AMD EPYC).", "PBEsol relaxation of a film, in VASP, 2 runs (1 atoms): 6 to 7 s each on 16 vCPUs (AMD EPYC, Intel Xeon).", "r²SCAN relaxation of a film, in VASP, 2 runs (1 atoms): 15 to 96 s each on 16 vCPUs (AMD EPYC, Intel Xeon).", "r²SCAN single point of a film, in VASP, 2 runs (1 atoms): 77 to 104 s each on 16 vCPUs (AMD EPYC, Intel Xeon).", "r²SCAN bands of a film, in VASP (1 atoms): 987 s on 16 vCPUs (AMD EPYC).", "r²SCAN single point of a bulk crystal, in VASP (1 atoms): 42 s on 16 vCPUs (Intel Xeon).", "PBEsol bands of a film, in VASP (1 atoms): 239 s on 16 vCPUs (AMD EPYC).", "PBEsol single point of a film, in VASP (1 atoms): 90 s on 16 vCPUs (AMD EPYC).", "PBEsol single point of a bulk crystal, in VASP (1 atoms): 30 s on 16 vCPUs (Intel Xeon).", "RPBE bands of a film, in VASP (1 atoms): 331 s on 16 vCPUs (AMD EPYC).", "RPBE single point of a film, in VASP (1 atoms): 74 s on 16 vCPUs (Intel Xeon).", "RPBE single point of a bulk crystal, in VASP (1 atoms): 15 s on 16 vCPUs (AMD EPYC)."]}